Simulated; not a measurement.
{"material": "amorphous SiO₂/largely crystalline HfO₂ with an oxide layer of 75% Sr and 25% Te", "family": "dipole layers between amorphous silica and largely crystalline hafnia", "design": {"dopant": "Te", "codopant": "Sr", "share": 75}, "added_cations_1e14_per_cm2": {"Sr": 5.44, "Te": 1.81}, "method": "Learned potentials made this structure. NEP89 quenched the two films, and PET-MAD relaxed them, and then, with every mass set to 25 u, melted the middle of the stack at 5000 K, held it at 3200 K for 4.5 ps, cooled it to 1400 K in 9 ps and then to 100 K, and relaxed it. r²SCAN at 500 eV (PAW, Γ point, dipole correction) then relaxed it for up to 12 steps, towards 0.12 eV/Å. Atoms tagged 0 stayed where the potentials put them, and those tagged 2 moved as one body. The undoped stacks' and crystalline oxides' values were calculated beforehand in the DFT code, with the same PAW files. A threshold shift is the vacuum step of a blank, which is the same stack with a layer of HfO₂, less this stack's.", "check_against_measurements": "This method missed its check: for six elements, differences between mean shifts were 0.32 V off, where 0.25 was allowed and predicting no change gives 0.44. That supports a large change's direction, and not its size. The other quantities are unchecked. Measured with Sr alone, in other stacks: the most negative of five caps of unknown dose (Kirsch et al., Applied Physics Letters, 2008), whose shifts were 0.25 to 0.6 V in size (Sivasubramani et al., VLSI Symposium 2007). No measured shift was compared for Te.", "limits": "There is no silicon channel, gate metal or fixed charge, and the layer was put at the interface by hand. The potentials have no explicit long-range electrostatics. PET-MAD's energies favour large dipoles more than r²SCAN's do, so it probably exaggerates differences between layers. The slab's free faces can set its gap. The melt's height is fixed by an assumed volume for each oxide, which the added thickness mostly repeats.", "note": "This is one small glass. Its step scatters from glass to glass by 0.6 to 1.2 V, depending on the layer, so only the mean of many is a prediction. A state's shares are as the DFT code divides it among the atoms, and another division would give other shares.", "zero_of_the_shifts": "The blank only adds HfO₂ to HfO₂, which should shift nothing, yet its vacuum step lies 0.26 ± 0.05 V from that of the stack with no layer, for an unknown cause. So the zero of these shifts is unsure by about that much, and those from the blank were mostly more negative than the measured ones.", "threshold_shift_of_all_cells_V": {"mean": -1.175, "standard_error": 0.09, "cells": 128, "mean_from_the_stack_with_no_layer": -0.911}, "r2SCAN": {"vacuum_step_hafnia_less_silica_eV": -0.007, "slab_gap_eV": 3.605, "highest_filled_state_shares": {"O": 0.94, "Si": 0.0, "Hf": 0.06, "Sr": 0.0, "Te": 0.0}, "lowest_empty_state_shares": {"O": 0.45, "Si": 0.03, "Hf": 0.48, "Sr": 0.02, "Te": 0.01}, "threshold_shift_V": -2.378, "largest_force_left_eV_per_angstrom": 0.059, "dopants": {"Sr": {"effective_coordination_number": 5.25, "oxygen_bond_angstrom": 2.501, "share_of_its_oxygens_on_Si": 0.56, "share_of_its_oxygens_on_Hf": 0.52}, "Te": {"effective_coordination_number": 2.96, "oxygen_bond_angstrom": 1.914, "share_of_its_oxygens_on_Si": 0.0, "share_of_its_oxygens_on_Hf": 0.83}}, "Si_O_Si_bridges": 41, "oxygens_on_one_Si": 14, "O_O_bonds": 0}, "structure_from_the_learned_potentials": {"cell_angstrom": [10.5, 10.5, 29.0], "elements": "O Si Si Si O O O Si O O O Si Si O Si O Si Si Si O Si O O Si O O O Si Si O O O O O Si O O Si O O Si O O O O Si O O Si O O O O Si O Si O O O Si Si O O Si O O O O O O O O Hf O O Hf O O O O Hf O O Hf Hf O Hf O O O Hf O Hf O O O O O Hf O Hf O O O Hf O O Hf O O Hf Hf O O Hf O O O O Hf Hf O O O O Hf O Hf O O Hf O O O Hf O O O Hf O Hf O O Hf O O O O O O Sr O Sr O Te Sr Te Sr O O Sr Sr", "tags": "111000111110010001101110010110011100010110000011001010110000011100100001212122111212211222111112212121112212111121222211221111222212112222221121111111111111111111", "positions_angstrom": [[3.854, 3.059, 12.302], [4.393, 2.732, 10.83], [6.709, 6.934, 9.012], [1.159, 3.825, 5.828], [6.919, 7.622, 5.844], [6.469, 1.469, 6.066], [0.039, 4.343, 9.824], [7.643, 4.968, 13.188], [7.766, 8.997, 12.178], [8.243, 2.898, 9.591], [3.93, 9.099, 11.003], [8.874, 3.632, 6.154], [10.361, 4.846, 8.329], [3.129, 9.344, 13.594], [3.841, 4.795, 5.632], [1.033, 4.197, 7.415], [7.846, 0.888, 6.743], [7.875, 0.111, 12.495], [3.386, 10.251, 10.042], [4.77, 3.497, 5.233], [7.257, 4.009, 10.25], [9.907, 0.898, 9.908], [1.779, 5.52, 20.184], [8.081, 8.376, 6.728], [1.217, 0.791, 8.065], [7.881, 4.287, 11.708], [1.856, 8.238, 7.246], [3.739, 8.352, 12.486], [0.547, 10.464, 9.251], [8.982, 2.022, 6.447], [10.392, 9.069, 8.698], [5.914, 3.167, 10.589], [6.354, 7.484, 10.49], [7.534, 6.554, 12.812], [2.26, 1.358, 6.962], [3.602, 4.779, 7.231], [3.718, 9.927, 8.456], [8.328, 1.278, 9.696], [2.317, 4.683, 5.04], [9.32, 0.542, 13.07], [2.319, 3.108, 12.969], [7.567, 8.204, 8.287], [1.594, 2.268, 5.814], [10.159, 4.002, 5.202], [4.715, 6.122, 5.31], [6.066, 3.047, 6.116], [1.528, 4.417, 12.455], [7.589, 0.792, 11.004], [0.318, 7.854, 7.721], [0.245, 6.421, 8.495], [1.76, 10.195, 10.278], [8.157, 9.908, 6.187], [2.431, 3.339, 14.57], [4.162, 3.597, 8.174], [4.066, 8.7, 18.488], [6.731, 7.773, 12.08], [7.372, 3.883, 5.592], [3.384, 2.216, 7.775], [7.768, 0.681, 8.328], [3.17, 9.232, 7.079], [5.41, 7.195, 6.32], [3.74, 3.841, 9.727], [7.2, 5.387, 9.384], [5.983, 5.561, 19.124], [5.585, 6.609, 7.835], [2.811, 0.039, 6.186], [4.042, 1.212, 10.399], [9.612, 7.793, 6.601], [8.996, 4.578, 7.476], [4.389, 8.449, 6.388], [5.712, 3.369, 7.688], [5.33, 8.028, 12.854], [4.272, 0.112, 23.532], [9.775, 9.619, 15.781], [5.745, 0.113, 22.147], [8.054, 0.213, 19.768], [2.98, 8.869, 23.904], [8.265, 7.111, 21.952], [6.754, 6.909, 18.571], [1.943, 3.89, 17.756], [3.37, 0.108, 17.666], [8.268, 3.612, 21.953], [1.472, 10.429, 18.07], [4.272, 3.612, 23.534], [6.856, 5.365, 22.438], [7.072, 8.781, 20.191], [6.166, 1.822, 17.775], [5.74, 7.113, 22.144], [0.173, 1.862, 23.955], [0.173, 8.864, 23.957], [9.256, 3.877, 16.0], [4.06, 1.885, 18.221], [8.801, 3.523, 19.867], [4.046, 4.918, 15.976], [7.07, 5.168, 20.293], [3.019, 0.113, 21.946], [5.42, 8.861, 23.96], [1.722, 8.852, 20.345], [9.524, 3.612, 23.535], [9.623, 5.524, 19.905], [1.606, 5.367, 22.432], [7.161, 2.319, 19.695], [5.838, 4.28, 18.117], [9.555, 3.804, 18.046], [1.61, 1.864, 22.431], [0.488, 7.116, 22.142], [2.81, 0.982, 15.97], [6.86, 1.862, 22.44], [6.065, 0.219, 19.152], [1.731, 1.731, 20.364], [0.614, 5.382, 18.26], [8.572, 7.295, 19.779], [5.744, 3.613, 22.147], [7.256, 8.426, 16.556], [1.609, 8.865, 22.43], [0.493, 0.114, 22.141], [0.171, 5.364, 23.957], [5.418, 5.364, 23.96], [7.459, 2.934, 16.474], [5.962, 4.399, 15.912], [9.522, 7.113, 23.534], [8.27, 0.106, 21.954], [8.952, 4.41, 13.972], [4.504, 5.976, 19.607], [9.598, 1.562, 19.954], [0.729, 0.132, 19.826], [3.017, 3.615, 21.95], [9.527, 0.11, 23.533], [8.231, 5.365, 23.908], [8.233, 1.865, 23.909], [3.138, 3.052, 16.402], [2.977, 5.369, 23.903], [8.039, 0.559, 17.656], [9.495, 9.236, 19.708], [6.858, 8.863, 22.437], [3.013, 7.122, 21.948], [0.492, 3.615, 22.142], [2.981, 1.866, 23.903], [4.269, 7.115, 23.532], [5.421, 1.862, 23.96], [2.819, 7.233, 19.658], [9.906, 1.94, 15.62], [8.231, 8.862, 23.91], [6.007, 8.931, 18.196], [6.301, 4.538, 13.951], [9.449, 7.086, 17.882], [2.88, 6.999, 12.367], [5.109, 2.545, 16.006], [1.851, 6.912, 17.989], [1.553, 1.769, 12.618], [1.034, 0.101, 14.241], [0.176, 5.321, 16.156], [3.365, 3.622, 19.716], [6.722, 0.598, 13.449], [8.718, 7.303, 16.14], [2.021, 5.685, 10.56], [8.563, 0.539, 15.702], [4.734, 0.501, 14.436], [5.339, 10.4, 16.81], [7.769, 5.574, 16.196], [10.019, 2.908, 11.898], [2.175, 5.883, 14.61]]}, "structure_after_r2SCAN": {"cell_angstrom": [10.5, 10.5, 29.0], "elements": "O Si Si Si O O O Si O O O Si Si O Si O Si Si Si O Si O O Si O O O Si Si O O O O O Si O O Si O O Si O O O O Si O O Si O O O O Si O Si O O O Si Si O O Si O O O O O O O O Hf O O Hf O O O O Hf O O Hf Hf O Hf O O O Hf O Hf O O O O O Hf O Hf O O O Hf O O Hf O O Hf Hf O O Hf O O O O Hf Hf O O O O Hf O Hf O O Hf O O O Hf O O O Hf O Hf O O Hf O O O O O O Sr O Sr O Te Sr Te Sr O O Sr Sr", "tags": "111000111110010001101110010110011100010110000011001010110000011100100001212122111212211222111112212121112212111121222211221111222212112222221121111111111111111111", "positions_angstrom": [[3.938, 3.139, 12.298], [4.424, 2.797, 10.813], [6.716, 6.94, 8.998], [1.159, 3.825, 5.828], [6.919, 7.622, 5.844], [6.469, 1.469, 6.066], [0.05, 4.356, 9.82], [7.748, 5.063, 13.096], [7.857, 9.044, 11.985], [8.259, 2.925, 9.511], [4.028, 9.217, 11.02], [8.874, 3.632, 6.154], [10.361, 4.846, 8.329], [3.277, 9.476, 13.615], [3.841, 4.795, 5.632], [1.033, 4.197, 7.415], [7.846, 0.888, 6.743], [7.974, 0.129, 12.434], [3.416, 10.307, 10.039], [4.77, 3.497, 5.233], [7.305, 4.036, 10.205], [9.909, 0.904, 9.887], [1.854, 5.835, 20.048], [8.081, 8.376, 6.728], [1.217, 0.791, 8.065], [7.951, 4.311, 11.646], [1.856, 8.238, 7.246], [3.846, 8.467, 12.502], [0.554, 10.464, 9.256], [8.982, 2.022, 6.447], [10.392, 9.069, 8.698], [5.94, 3.231, 10.544], [6.32, 7.486, 10.456], [7.669, 6.637, 12.685], [2.26, 1.358, 6.962], [3.602, 4.779, 7.231], [3.718, 9.927, 8.456], [8.338, 1.314, 9.678], [2.317, 4.683, 5.04], [9.441, 0.575, 12.927], [2.389, 3.25, 12.94], [7.567, 8.204, 8.287], [1.594, 2.268, 5.814], [10.159, 4.002, 5.202], [4.715, 6.122, 5.31], [6.066, 3.047, 6.116], [1.588, 4.512, 12.356], [7.589, 0.905, 11.004], [0.318, 7.854, 7.721], [0.245, 6.421, 8.495], [1.787, 10.215, 10.271], [8.157, 9.908, 6.187], [2.484, 3.581, 14.516], [4.162, 3.597, 8.174], [4.152, 8.987, 18.369], [6.8, 7.835, 12.006], [7.372, 3.883, 5.592], [3.384, 2.216, 7.775], [7.768, 0.681, 8.328], [3.17, 9.232, 7.079], [5.41, 7.195, 6.32], [3.737, 3.878, 9.716], [7.247, 5.416, 9.346], [6.052, 5.875, 19.004], [5.585, 6.609, 7.835], [2.811, 0.039, 6.186], [4.059, 1.282, 10.368], [9.612, 7.793, 6.601], [8.996, 4.578, 7.476], [4.389, 8.449, 6.388], [5.712, 3.369, 7.688], [5.43, 8.076, 12.832], [4.35, 0.431, 23.412], [9.885, 9.869, 15.776], [5.823, 0.432, 22.027], [8.141, 0.501, 19.679], [3.058, 9.189, 23.784], [8.343, 7.431, 21.833], [6.82, 7.204, 18.421], [2.039, 4.209, 17.634], [3.461, 0.39, 17.578], [8.346, 3.932, 21.834], [1.561, 10.742, 17.952], [4.35, 3.932, 23.415], [6.934, 5.685, 22.319], [7.144, 9.068, 20.063], [6.252, 2.119, 17.692], [5.818, 7.433, 22.025], [0.251, 2.181, 23.835], [0.251, 9.183, 23.838], [9.352, 4.11, 15.931], [4.141, 2.19, 18.102], [8.897, 3.812, 19.776], [4.137, 5.184, 15.864], [7.144, 5.505, 20.171], [3.097, 0.433, 21.827], [5.498, 9.181, 23.84], [1.811, 9.169, 20.219], [9.602, 3.932, 23.416], [9.705, 5.825, 19.801], [1.684, 5.686, 22.313], [7.244, 2.629, 19.587], [5.91, 4.585, 18.007], [9.673, 4.079, 17.957], [1.688, 2.184, 22.312], [0.566, 7.435, 22.022], [2.913, 1.244, 15.873], [6.938, 2.182, 22.32], [6.157, 0.509, 19.046], [1.821, 2.044, 20.234], [0.701, 5.691, 18.168], [8.64, 7.579, 19.668], [5.822, 3.933, 22.028], [7.349, 8.72, 16.418], [1.687, 9.184, 22.311], [0.571, 0.434, 22.022], [0.249, 5.683, 23.838], [5.496, 5.683, 23.841], [7.55, 3.22, 16.397], [6.049, 4.676, 15.815], [9.6, 7.433, 23.415], [8.348, 0.426, 21.835], [9.065, 4.54, 13.872], [4.578, 6.292, 19.49], [9.676, 1.87, 19.862], [0.817, 0.445, 19.706], [3.095, 3.934, 21.831], [9.605, 0.43, 23.414], [8.309, 5.685, 23.789], [8.311, 2.184, 23.79], [3.244, 3.318, 16.329], [3.055, 5.688, 23.784], [8.157, 0.853, 17.573], [9.568, 9.529, 19.6], [6.936, 9.182, 22.318], [3.091, 7.442, 21.829], [0.57, 3.935, 22.023], [3.059, 2.185, 23.784], [4.347, 7.434, 23.413], [5.499, 2.182, 23.841], [2.898, 7.552, 19.529], [9.991, 2.167, 15.533], [8.309, 9.182, 23.791], [6.091, 9.218, 18.079], [6.391, 4.67, 13.842], [9.506, 7.374, 17.756], [2.933, 7.151, 12.352], [5.211, 2.827, 15.899], [1.933, 7.219, 17.853], [1.66, 1.882, 12.624], [1.159, 0.236, 14.254], [0.23, 5.6, 16.045], [3.451, 3.93, 19.61], [6.846, 0.506, 13.46], [8.791, 7.574, 16.019], [2.009, 5.83, 10.548], [8.66, 0.761, 15.664], [4.817, 0.794, 14.341], [5.436, 10.7, 16.716], [7.858, 5.848, 16.056], [10.079, 2.939, 11.903], [2.229, 6.099, 14.584]]}, "run_times": ["melt and quench of 2 cells with the learned potential PET-MAD, 64 runs (162 atoms): 2,706 to 5,179 s each on 4 vCPUs (AMD EPYC, Intel Xeon).", "r²SCAN relaxation, 128 runs (162 atoms): 121 to 1,333 s each on 16 vCPUs (AMD EPYC, Intel Xeon).", "HSE06 single point, 4 runs (162 atoms): 609 to 1,243 s each on 16 vCPUs (AMD EPYC, Intel Xeon)."]}